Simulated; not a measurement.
{"formula": "CaPbGeO5", "space_group": "C2/c", "property": "spin–orbit splittings at the band edges", "method": {"name": "r²SCAN with spin–orbit coupling", "program": "dft", "known_error": "In our tests on 11 semiconductors with no atom heavier than tellurium, r²SCAN's split-off energies were typically 5% under the measured ones (in Carrier and Wei, arXiv:cond-mat/0403409), while its gaps are usually too narrow, and its spin splittings have had only one test against measurement (Sakano et al., arXiv:1205.3005)."}, "notes": ["The bands, and so the gap, were made self-consistent with spin–orbit coupling, with no atom moved.", "The crystal has an inversion, which with time reversal keeps every level twofold, so no band's spins are split.", "Coordinates of k are in the reciprocal axes of the conventional cell.", "The remaining notes are on the crystal's structure and ground state.", "The gap in r²SCAN is typically 20 to 30% too narrow, by our tests."], "structure": {"cell": {"a": 6.892, "b": 9.325, "c": 7.376, "beta": 112.95}, "sites": [["Ca", "4e", 0, 0.3401, 0.25], ["Pb", "4a", 0, 0, 0], ["Ge", "4e", 0, 0.6804, 0.25], ["O", "4e", 0, 0.0977, 0.25], ["O", "8f", 0.1241, 0.2127, 0.63], ["O", "8f", 0.168, 0.4401, 0.9258]], "relaxed_in": "r²SCAN", "starting_structure": "a calculated one from the Alexandria database"}, "values": {"r²SCAN_gap_without_the_coupling_eV": 2.04, "r²SCAN_gap_with_the_coupling_eV": 2.05, "valence_top_at": "near k = (0.49, 0.47, 0.01)", "conduction_bottom_at": "Γ", "valence_spin_splitting_meV": 0, "valence_spin_splitting_coefficient_α_eV_Å": 0, "conduction_spin_splitting_meV": 0, "conduction_spin_splitting_coefficient_α_eV_Å": 0}, "ground_state": {"method": "r²SCAN", "program": "dft", "energy_above_hull_meV_per_atom": 3, "magnetic_order": "none"}, "notes_on_the_results": {"notes": ["Without the coupling, neither edge is a threefold level that lies clear of the other bands, so no split-off energy is given."]}, "run_times": {"this_property": ["r²SCAN+SOC single point with band energies (16 atoms, 45 k-points, with a search for the band edges over many further k-points): 20 s on 16 vCPUs (Intel Xeon)."]}}